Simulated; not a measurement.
{"formula": "MgSc2TaN4", "space_group": "P2/m", "property": "orbital make-up of the electronic states", "method": {"name": "r²SCAN, with Löwdin's projections of the states", "program": "our DFT code", "known_error": "In our tests on 61 crystals, our DFT code and VASP agreed within 0.05 eV on a centre and 1 point on a share nine times in ten, but another choice of orbitals often changes a share by 10 to 60% of itself, and typically moves a centre by 0.1 eV, or by 0.3 for an early metal's d and 0.7 for a metal's p."}, "notes": ["Our DFT code projects the states on free atoms' orbitals, made orthogonal by Löwdin's method, and our own script averages over energy, so counts and shares are approximate.", "A shell's centre is the mean energy of the middle 80% of its filled states, over all its element's atoms, and its marks are the means around their 10% and 90% points. Its count includes its share of the bonds, so a formally empty shell has one too.", "What a shell has below the lowest energy that is counted, as in the 2s bands of N, O and F, is left out, so its count can be short.", "Energies are from the Fermi level, and states are counted down to −12 eV. A shell may have gaps between its marks, so its centre is a mean and needn't be a level. Weight in a distant band can pull a mark far out, and the centre too.", "Densities of states are of both spins, and are converged to about 5%, except beside narrow peaks and in dips. Those at the Fermi level are averaged over about 0.1 eV, so beside a steep edge they take in its tail.", "The rest of the states lies in shells that aren't named, such as most elements' outer s, or in no orbital, as between the atoms. Most metals' empty p shells aren't projected on, so their neighbours' counts and shares take in part of that weight.", "The d shell of Sc is wide enough to take in part of the neighbours' states, so its weight in the filled states and at the Fermi level can be too high.", "These states are calculated without spin–orbit coupling, which would split Ta 5d."], "structure": {"cell": {"a": 5.398, "b": 3.126, "c": 5.407, "beta": 109.04}, "sites": [["Mg", "1a", 0, 0, 0], ["Sc", "1e", 0.5, 0.5, 0], ["Sc", "1g", 0.5, 0, 0.5], ["Ta", "1f", 0, 0.5, 0.5], ["N", "2m", 0.2417, 0, 0.742], ["N", "2n", 0.242, 0.5, 0.2608]], "relaxed_in": "r²SCAN", "starting_structure": "a calculated one from the Alexandria database"}, "values": {"filled_shells": {"Sc 3d": {"electrons_per_atom": 1.5, "centre_eV": -4.19, "lower_mark_eV": -6.3, "upper_mark_eV": -1.4}, "Ta 5d": {"electrons_per_atom": 2.9, "centre_eV": -4.97, "lower_mark_eV": -6.8, "upper_mark_eV": -1.2}, "N 2p": {"electrons_per_atom": 4.4, "centre_eV": -4.44, "lower_mark_eV": -6.4, "upper_mark_eV": -2.7}}, "states_at_the_fermi_level_per_eV_per_atom": 0.15, "mean_states_per_eV_per_atom_in_ranges_from_the_fermi_level": {"−1.5 to 0 eV": 0.08, "−0.3 to 0 eV": 0.14, "0 to 0.3 eV": 0.16, "0 to 1.5 eV": 0.23}, "shares_at_the_fermi_level_percent": {"Ta 5d": 41, "Sc 3d": 34, "N 2p": 21, "the rest": 4}, "states_at_the_fermi_level_per_eV_per_atom_of_its_element": {"Sc 3d": 0.21, "Ta 5d": 0.49, "N 2p": 0.061}}, "ground_state": {"method": "r²SCAN", "program": "our DFT code", "energy_above_hull_meV_per_atom": 27, "magnetic_order": "none"}, "notes_on_the_results": {"notes": ["Within 1.5 eV of the Fermi level the density of states, per eV and atom and averaged over about 0.1 eV, is highest (0.34) at the upper end of that range. Within 1.5 eV of the Fermi level it is lowest (0.024) at the lower end of that range."]}, "run_times": {"this_property": ["Our DFT code, r²SCAN single point with density of states (8 atoms, 539 k-points, 3,549-point k-mesh for the density of states): 18 s on 16 vCPUs (AMD EPYC)."]}}